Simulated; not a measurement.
{"material": "amorphous SiO₂/largely crystalline HfO₂ with an oxide layer of 50% Lu and 50% P", "family": "dipole layers between amorphous silica and largely crystalline hafnia", "design": {"dopant": "P", "codopant": "Lu", "share": 50}, "added_cations_1e14_per_cm2": {"Lu": 3.63, "P": 3.63}, "method": "Learned potentials made this structure. NEP89 quenched the two films, and PET-MAD relaxed them, and then, with every mass set to 25 u, melted the middle of the stack at 5000 K, held it at 3200 K for 4.5 ps, cooled it to 1400 K in 9 ps and then to 100 K, and relaxed it. r²SCAN at 500 eV (PAW, Γ point, dipole correction) then relaxed it for up to 12 steps, towards 0.12 eV/Å. Atoms tagged 0 stayed where the potentials put them, and those tagged 2 moved as one body. The undoped stacks' and crystalline oxides' values were calculated beforehand in the DFT code, with the same PAW files. A threshold shift is the vacuum step of a blank, which is the same stack with a layer of HfO₂, less this stack's. In trials with P alone, no chain of bonds joined the silica to the hafnia in 3 of 16 cells. The shift of such a cell is that of two separate faces with the oxide between them, and not of a bonded gate stack.", "check_against_measurements": "This method missed its check: for six elements, differences between mean shifts were 0.32 V off, where 0.25 was allowed and predicting no change gives 0.44. That supports a large change's direction, and not its size. The other quantities are unchecked. No measured shift was compared for Lu. No measured shift was compared for P.", "limits": "There is no silicon channel, gate metal or fixed charge, and the layer was put at the interface by hand. The potentials have no explicit long-range electrostatics. PET-MAD's energies favour large dipoles more than r²SCAN's do, so it probably exaggerates differences between layers. The slab's free faces can set its gap. The melt's height is fixed by an assumed volume for each oxide, which the added thickness mostly repeats.", "note": "This is one small glass. Its step scatters from glass to glass by 0.6 to 1.2 V, depending on the layer, so only the mean of many is a prediction. A state's shares are as the DFT code divides it among the atoms, and another division would give other shares.", "zero_of_the_shifts": "The blank only adds HfO₂ to HfO₂, which should shift nothing, yet its vacuum step lies 0.26 ± 0.05 V from that of the stack with no layer, for an unknown cause. So the zero of these shifts is unsure by about that much, and those from the blank were mostly more negative than the measured ones.", "threshold_shift_of_all_cells_V": {"mean": -0.295, "standard_error": 0.094, "cells": 126, "mean_from_the_stack_with_no_layer": -0.034}, "r2SCAN": {"vacuum_step_hafnia_less_silica_eV": -1.163, "slab_gap_eV": 3.825, "highest_filled_state_shares": {"O": 0.93, "Si": 0.0, "Hf": 0.03, "Lu": 0.03, "P": 0.0}, "lowest_empty_state_shares": {"O": 0.43, "Si": 0.0, "Hf": 0.57, "Lu": 0.0, "P": 0.0}, "threshold_shift_V": -0.265, "largest_force_left_eV_per_angstrom": 0.094, "dopants": {"Lu": {"effective_coordination_number": 4.76, "oxygen_bond_angstrom": 2.161, "share_of_its_oxygens_on_Si": 0.21, "share_of_its_oxygens_on_Hf": 0.5}, "P": {"effective_coordination_number": 3.92, "oxygen_bond_angstrom": 1.533, "share_of_its_oxygens_on_Si": 0.07, "share_of_its_oxygens_on_Hf": 0.6}}, "Si_O_Si_bridges": 44, "oxygens_on_one_Si": 8, "O_O_bonds": 0}, "structure_from_the_learned_potentials": {"cell_angstrom": [10.5, 10.5, 30.0], "elements": "O Si Si Si O O O Si O O O Si Si O Si O Si Si Si O Si O O Si O O O Si Si O O O O O Si O O Si O O Si O O O O Si O O Si O O O O Si O Si O O O Si Si O O Si O O O O O O O O O O O O O O O Hf O O O Hf O O O Hf O O Hf O Hf O O O O Hf O O O Hf O O Hf O O Hf Hf Hf O O O Hf O Hf O O O O O Hf Hf Hf Hf O O O Hf Hf O O Hf O O O Hf Hf Hf O Hf O O O Lu P O O O O O O P O O O O P P O O O O Lu O Lu O Lu", "tags": "001111000001101110010001101001100011101001111100110101001111100011011110122121111112121212212111211222211221211221212212121221111222122211212221111111111111111111111111", "positions_angstrom": [[3.377, 3.662, 5.981], [4.443, 4.417, 6.965], [6.91, 6.324, 9.186], [5.899, 1.999, 11.051], [9.69, 7.228, 12.165], [0.876, 5.382, 11.475], [4.053, 10.207, 8.429], [3.452, 9.07, 7.427], [10.32, 10.194, 5.794], [0.429, 7.787, 7.078], [9.6, 4.135, 7.292], [2.404, 9.367, 12.122], [4.656, 10.124, 9.938], [0.727, 4.237, 5.337], [5.53, 4.686, 16.527], [4.716, 1.156, 10.363], [0.627, 7.008, 11.384], [1.226, 7.245, 8.426], [0.24, 4.218, 8.411], [3.415, 3.974, 13.725], [5.361, 7.169, 6.909], [0.87, 9.965, 8.249], [9.397, 2.346, 5.304], [8.368, 6.293, 11.84], [0.837, 1.403, 9.946], [4.699, 8.564, 6.522], [7.331, 1.293, 11.035], [9.644, 3.925, 5.705], [10.428, 0.563, 8.924], [3.589, 9.41, 10.964], [9.042, 10.403, 9.626], [4.219, 6.012, 6.842], [7.773, 5.666, 7.937], [6.551, 6.678, 5.917], [1.185, 1.535, 11.524], [6.104, 3.239, 10.076], [10.142, 3.762, 9.797], [0.819, 9.331, 6.749], [5.175, 2.387, 12.463], [2.749, 7.837, 8.264], [1.814, 3.294, 6.184], [7.918, 6.812, 10.352], [1.157, 10.453, 11.944], [1.764, 7.856, 12.145], [6.272, 3.267, 16.509], [3.724, 3.2, 12.371], [6.019, 4.172, 6.572], [0.948, 5.666, 8.522], [7.674, 10.297, 10.528], [6.264, 9.673, 9.927], [9.992, 1.498, 7.671], [2.874, 9.598, 13.614], [1.41, 1.772, 5.773], [4.877, 4.267, 9.883], [2.364, 9.515, 6.298], [7.235, 5.285, 6.427], [8.87, 4.74, 11.781], [2.626, 2.051, 12.02], [0.612, 7.661, 9.889], [10.299, 4.136, 11.359], [7.261, 5.164, 14.234], [4.112, 3.984, 8.489], [5.928, 7.349, 8.437], [10.37, 1.303, 6.09], [5.718, 5.61, 10.01], [0.182, 2.724, 12.082], [1.483, 3.366, 7.782], [7.424, 0.786, 13.646], [7.917, 9.476, 11.927], [6.786, 3.689, 13.827], [3.807, 4.184, 11.083], [8.346, 4.826, 5.311], [2.103, 9.299, 20.27], [3.49, 5.341, 22.879], [10.489, 0.09, 22.876], [8.654, 1.565, 21.118], [6.989, 7.868, 22.689], [2.529, 4.22, 19.794], [8.449, 9.802, 17.988], [3.608, 7.848, 20.603], [3.292, 6.91, 18.843], [1.859, 1.472, 20.983], [7.114, 0.67, 16.284], [10.49, 3.867, 24.265], [3.938, 4.422, 16.317], [8.738, 2.574, 24.636], [5.167, 6.573, 20.995], [1.74, 1.204, 23.158], [3.667, 1.724, 18.786], [5.239, 7.826, 24.644], [3.49, 3.866, 24.261], [3.986, 7.455, 15.694], [5.241, 1.203, 23.158], [7.93, 4.028, 19.754], [1.79, 6.793, 21.023], [9.801, 9.944, 20.306], [3.488, 2.615, 22.675], [0.36, 8.393, 20.624], [4.539, 9.137, 19.389], [1.744, 5.014, 24.695], [3.49, 0.088, 22.873], [8.74, 6.459, 23.176], [1.739, 2.573, 24.629], [8.777, 5.042, 14.721], [6.868, 2.224, 20.479], [8.74, 10.27, 24.692], [10.49, 5.343, 22.883], [8.423, 7.797, 18.032], [10.489, 9.123, 24.271], [3.059, 10.415, 18.753], [7.241, 6.277, 12.993], [5.24, 2.572, 24.631], [10.482, 2.619, 22.677], [10.321, 5.26, 15.92], [5.24, 5.012, 24.694], [1.538, 5.779, 19.095], [10.481, 7.87, 22.69], [8.737, 7.827, 24.651], [9.316, 7.155, 16.408], [6.988, 2.616, 22.676], [7.429, 1.471, 18.63], [8.739, 1.206, 23.161], [6.326, 5.514, 19.764], [5.242, 6.455, 23.172], [6.991, 3.866, 24.264], [5.453, 3.739, 20.33], [5.222, 1.296, 21.049], [9.437, 1.272, 16.972], [6.338, 2.065, 14.857], [3.49, 9.122, 24.268], [6.992, 5.342, 22.881], [1.741, 10.269, 24.689], [10.479, 1.27, 20.321], [5.239, 10.268, 24.69], [1.737, 7.827, 24.643], [8.742, 5.014, 24.696], [4.625, 7.818, 17.531], [3.567, 2.748, 20.494], [6.99, 9.121, 24.27], [3.644, 9.639, 17.046], [1.74, 6.456, 23.173], [6.991, 0.088, 22.876], [3.488, 7.866, 22.687], [7.82, 6.768, 19.626], [10.167, 8.303, 14.891], [8.014, 0.658, 17.487], [0.816, 6.62, 14.677], [0.916, 0.473, 18.405], [4.504, 1.338, 15.008], [10.249, 5.019, 19.926], [9.994, 2.74, 19.058], [1.228, 4.043, 15.245], [0.386, 0.581, 16.935], [8.34, 9.039, 14.287], [0.284, 9.716, 16.311], [5.594, 5.586, 17.923], [10.469, 7.485, 18.98], [7.377, 9.776, 13.397], [9.357, 4.134, 19.082], [6.536, 8.057, 17.395], [9.201, 4.638, 17.656], [5.949, 9.288, 13.553], [1.462, 5.737, 17.164], [2.871, 2.747, 15.507], [1.332, 1.458, 16.186], [4.35, 9.608, 14.931], [6.197, 5.658, 15.382], [2.701, 5.794, 15.107]]}, "structure_after_r2SCAN": {"cell_angstrom": [10.5, 10.5, 30.0], "elements": "O Si Si Si O O O Si O O O Si Si O Si O Si Si Si O Si O O Si O O O Si Si O O O O O Si O O Si O O Si O O O O Si O O Si O O O O Si O Si O O O Si Si O O Si O O O O O O O O O O O O O O O Hf O O O Hf O O O Hf O O Hf O Hf O O O O Hf O O O Hf O O Hf O O Hf Hf Hf O O O Hf O Hf O O O O O Hf Hf Hf Hf O O O Hf Hf O O Hf O O O Hf Hf Hf O Hf O O O Lu P O O O O O O P O O O O P P O O O O Lu O Lu O Lu", "tags": "001111000001101110010001101001100011101001111100110101001111100011011110122121111112121212212111211222211221211221212212121221111222122211212221111111111111111111111111", "positions_angstrom": [[3.377, 3.662, 5.981], [4.443, 4.417, 6.965], [6.936, 6.339, 9.193], [5.984, 2.021, 10.998], [9.794, 7.201, 12.124], [0.992, 5.386, 11.433], [4.053, 10.207, 8.429], [3.452, 9.07, 7.427], [10.32, 10.194, 5.794], [0.429, 7.787, 7.078], [9.6, 4.135, 7.292], [2.581, 9.352, 12.186], [4.727, 10.108, 9.925], [0.727, 4.237, 5.337], [6.173, 4.677, 16.716], [4.789, 1.126, 10.394], [0.726, 7.012, 11.381], [1.226, 7.245, 8.426], [0.24, 4.218, 8.411], [3.702, 4.014, 13.772], [5.361, 7.169, 6.909], [0.87, 9.965, 8.249], [9.397, 2.346, 5.304], [8.485, 6.269, 11.842], [0.866, 1.318, 10.01], [4.699, 8.564, 6.522], [7.397, 1.286, 11.051], [9.644, 3.925, 5.705], [10.428, 0.563, 8.924], [3.708, 9.366, 10.983], [9.06, 10.39, 9.599], [4.219, 6.012, 6.842], [7.773, 5.666, 7.937], [6.551, 6.678, 5.917], [1.335, 1.555, 11.557], [6.138, 3.199, 9.935], [10.211, 3.717, 9.805], [0.819, 9.331, 6.749], [5.355, 2.528, 12.396], [2.749, 7.837, 8.264], [1.814, 3.294, 6.184], [7.941, 6.792, 10.381], [1.399, 10.507, 12.092], [1.808, 7.907, 12.178], [6.911, 3.254, 16.726], [3.888, 3.275, 12.374], [6.019, 4.172, 6.572], [0.948, 5.666, 8.522], [7.741, 10.288, 10.563], [6.334, 9.649, 9.96], [9.992, 1.498, 7.671], [3.152, 9.447, 13.675], [1.41, 1.772, 5.773], [4.924, 4.263, 9.853], [2.364, 9.515, 6.298], [7.235, 5.285, 6.427], [8.984, 4.718, 11.761], [2.772, 2.134, 12.026], [0.676, 7.678, 9.897], [10.421, 4.131, 11.354], [7.764, 5.125, 14.342], [4.112, 3.984, 8.489], [5.928, 7.349, 8.437], [10.37, 1.303, 6.09], [5.77, 5.595, 10.008], [0.328, 2.744, 12.103], [1.483, 3.366, 7.782], [7.97, 0.831, 13.704], [8.097, 9.491, 11.949], [7.268, 3.624, 14.006], [3.884, 4.249, 11.079], [8.346, 4.826, 5.311], [3.067, 9.454, 20.38], [4.45, 5.501, 22.985], [11.448, 0.25, 22.982], [9.616, 1.722, 21.226], [7.948, 8.028, 22.795], [3.42, 4.37, 19.846], [9.203, 9.864, 18.216], [4.532, 7.972, 20.696], [4.155, 7.056, 18.919], [2.812, 1.639, 21.08], [7.994, 0.732, 16.441], [11.449, 4.027, 24.371], [4.586, 4.437, 16.433], [9.698, 2.733, 24.742], [6.085, 6.708, 21.098], [2.699, 1.363, 23.264], [4.638, 1.876, 18.914], [6.198, 7.985, 24.75], [4.45, 4.025, 24.367], [4.631, 7.568, 15.824], [6.201, 1.362, 23.265], [8.822, 4.152, 19.914], [2.719, 6.947, 21.12], [10.842, 10.175, 20.348], [4.448, 2.774, 22.781], [1.306, 8.58, 20.737], [5.478, 9.228, 19.449], [2.703, 5.173, 24.801], [4.449, 0.247, 22.979], [9.699, 6.619, 23.282], [2.698, 2.733, 24.735], [9.321, 5.068, 14.751], [7.799, 2.356, 20.616], [9.699, 10.43, 24.798], [11.45, 5.503, 22.989], [9.297, 7.864, 18.147], [11.448, 9.282, 24.377], [4.026, 10.569, 18.883], [7.498, 6.216, 13.112], [6.199, 2.732, 24.737], [11.442, 2.778, 22.784], [10.881, 5.346, 15.957], [6.2, 5.172, 24.8], [2.399, 5.943, 19.157], [11.44, 8.029, 22.796], [9.696, 7.986, 24.757], [10.044, 7.274, 16.428], [7.948, 2.776, 22.782], [8.354, 1.619, 18.755], [9.698, 1.366, 23.267], [7.197, 5.627, 19.852], [6.201, 6.614, 23.278], [7.95, 4.025, 24.37], [6.37, 3.875, 20.51], [6.165, 1.418, 21.164], [10.327, 1.253, 17.115], [6.995, 2.02, 15.103], [4.449, 9.281, 24.374], [7.951, 5.501, 22.987], [2.7, 10.428, 24.796], [11.426, 1.512, 20.402], [6.198, 10.428, 24.796], [2.696, 7.986, 24.749], [9.701, 5.174, 24.802], [5.472, 7.944, 17.605], [4.487, 2.932, 20.591], [7.949, 9.28, 24.376], [4.513, 9.79, 17.141], [2.699, 6.615, 23.279], [7.95, 0.248, 22.982], [4.447, 8.026, 22.793], [8.725, 6.838, 19.748], [10.946, 8.416, 14.902], [8.885, 0.724, 17.653], [1.43, 6.606, 14.69], [1.922, 0.656, 18.42], [5.149, 1.35, 15.092], [11.134, 5.155, 19.998], [10.869, 2.911, 19.075], [1.791, 4.04, 15.594], [1.256, 0.53, 17.014], [9.125, 9.155, 14.17], [1.05, 9.599, 16.591], [6.307, 5.594, 18.082], [11.354, 7.648, 19.127], [7.942, 9.816, 13.502], [10.205, 4.29, 19.178], [7.396, 8.011, 17.542], [9.915, 4.837, 17.786], [6.586, 9.281, 13.956], [2.15, 5.944, 17.237], [3.482, 2.801, 15.566], [2.103, 1.245, 16.008], [4.75, 9.648, 14.961], [6.806, 5.641, 15.56], [3.316, 5.899, 15.345]]}, "run_times": ["melt and quench of 2 cells with the learned potential PET-MAD, 64 runs (168 atoms): 2,691 to 5,800 s each on 4 vCPUs (AMD EPYC, Intel Xeon).", "r²SCAN relaxation, 128 runs (168 atoms): 142 to 1,393 s each on 16 vCPUs (AMD EPYC, Intel Xeon).", "HSE06 single point, 4 runs (168 atoms): 432 to 876 s each on 16 vCPUs (AMD EPYC, Intel Xeon)."]}